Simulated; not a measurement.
{"formula": "Ba3CuTa2O9", "space_group": "C2/m", "property": "magnetic ground state among collinear orders", "method": {"name": "r²SCAN+U (U = 3 eV on Cu)", "program": "dft", "known_error": "It can choose the wrong order, or give one to a crystal that really has none, and on three antiferromagnets of divalent Cu in our tests, r²SCAN with a U made the strongest coupling 1.3 to 1.9 times the measured one. Its competing phases and elements may have used one too. Put on one zero, their energies agreed within 0.13 meV per atom in nine of ten, but about one magnetic run in fifty ended in another state."}, "notes": ["The moments are spins alone, and a site's is that within a sphere whose radius is about 0.4 of its atom's shortest bond.", "A label such as O4 counts that element's sites, in the structure's order.", "The values with spin–orbit coupling rest on a further run, with no atom moved and the spins started along c. All the others leave it out.", "In our tests on ten oxides and oxychlorides of divalent Cu, the gap in r²SCAN with a U missed measured ones by 0.4 eV on average, and was from 1.0 too narrow to 0.4 too wide.", "With a U, an order of the d orbitals can distort a crystal far more than it really does."], "caution": "Some of these results are doubtful; see the notes after them.", "structure": {"cell": {"a": 10.224, "b": 5.67, "c": 7.13, "beta": 93.6}, "sites": [["Ba", "2a", 0, 0, 0], ["Ba", "4i", 0.3307, 0, 0.6613], ["Cu", "2c", 0, 0, 0.5], ["Ta", "4i", 0.3385, 0, 0.1754], ["O", "2b", 0, 0.5, 0], ["O", "4e", 0.25, 0.25, 0], ["O", "4i", 0.1886, 0, 0.3189], ["O", "8j", 0.0766, 0.2514, 0.6749]], "relaxed_in": "r²SCAN+U (U = 3 eV on Cu)", "starting_structure": "a calculated one from the Open Quantum Materials Database"}, "values": {"magnetic_order": "antiferromagnetic", "kind_of_order_is_decided_in_this_method": true, "net_moment_μB_per_formula_unit": 0.0, "site_moments_μB": {"Cu": [0.75, -0.75], "O4": [0.06, -0.06]}, "with_spin_orbit": {"sizes_of_spin_moments_μB": {"Cu": 0.75}}, "without_it_on_the_same_k_points": {"sizes_of_spin_moments_μB": {"Cu": 0.75}}, "list_of_orders": [{"order": "the ground state's order (spins opposed in none of the Cu–Cu pairs at 5.67 Å, all at 5.85 Å and none at 7.13 Å)", "energy_meV_per_magnetic_atom": -1.2}, {"order": "spins opposed in none of the Cu–Cu pairs at 5.67 Å, none at 5.85 Å and all at 7.13 Å", "energy_meV_per_magnetic_atom": -1.2}, {"order": "spins opposed in all of the Cu–Cu pairs at 5.67 Å, half at 5.85 Å and all at 7.13 Å", "energy_meV_per_magnetic_atom": -0.9}, {"order": "spins opposed in all of the Cu–Cu pairs at 5.67 Å, half at 5.85 Å and none at 7.13 Å", "energy_meV_per_magnetic_atom": -0.9}, {"order": "parallel spins", "energy_meV_per_magnetic_atom": 0}]}, "ground_state": {"method": "r²SCAN+U", "program": "dft", "energy_above_hull_meV_per_atom": 0}, "notes_on_the_results": {"notes": ["By their coarse meshes of k-points, the list's energies can be several meV off.", "The crystal's relaxation began in space group P-3m1 with 15 atoms in the primitive cell, and didn't keep that symmetry.", "Spins are parallel out to 5.67 Å, and opposed in all of the Cu–Cu pairs at 5.85 Å and in none at 7.13 Å. The spins form alternating (100) layers, 5.1 Å apart.", "This is the lowest state found from seven collinear starts. The list's distances and energies, per Cu, are from rougher runs with fewer k-points, on the structure relaxed from parallel spins. With the full k-points, and relaxed only where that promised a gain, this state lies 1.1 meV per Cu below parallel spins. Relaxing this order promised next to no gain, so its structure is the one to which the parallel start relaxed. The list leaves out further states, from 0.0 up.", "The electrons with a U may settle in several states, and this is the lowest that a search found in this cell. The orbitals with a U have less symmetry than the starting structure, and the atoms were free to follow. A run that starts from free atoms' orbitals, with high parallel spins, ends instead in a metal. That lies 26 meV per atom above the lowest state that a search of the orbitals finds, with both on a starting guess that a learned potential had relaxed and DFT hadn't."]}}